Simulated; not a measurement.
{"formula": "GeNb3S6", "space_group": "P6_3/mcm", "property": "vacancy", "of": {"defect": "Nb vacancy", "site": ["Nb", "2a", 0, 0, 0.25], "charge": 0}, "method": {"name": "r²SCAN supercell, relaxed in a fixed cell", "program": "dft", "known_error": "In 25 pure metals the vacancy's energy was 0.3 eV from the measured one on average and up to 1.1 eV off; no alloy or metallic compound was checked, and of magnetic compounds only two oxides, whose O vacancies were 0.3 and 0.9 eV too high."}, "notes": ["It is in a supercell of 60 atoms that repeats every 10.1 Å.", "In the compound the chemical potential of Nb is at most its element's, and wherever it is lower, the vacancy costs less by as much.", "An element's sites are numbered in the order in which the structure lists them."], "values": {"formation_energy_with_its_atom_put_in_its_element_eV": 4.86, "the_same_with_no_atom_moved_eV": 6.43, "element_as": "bcc Nb (space group Im-3m)", "change_of_net_moment_muB": 0.0}, "structure": {"cell": {"a": 5.81, "c": 13.557}, "sites": [["Ge", "2b", 0, 0, 0], ["Nb", "2a", 0, 0, 0.25], ["Nb", "4c", "1/3", "2/3", 0.25], ["S", "12k", 0.3339, 0, 0.135]], "relaxed_in": "r²SCAN", "starting_structure": "a measured one from the Crystallography Open Database"}, "ground_state": {"method": "r²SCAN", "program": "dft", "energy_above_hull_meV_per_atom": 0, "magnetic_order": "none"}, "notes_on_the_results": {"notes": ["Of the sites that DFT relaxed, the cheapest is Nb1.", "Relaxing moves the nearest atoms: 6 S by 0.20 Å outwards. Further out, 2 Ge move by 0.8 Å.", "A learned potential (PET-OMat) gave DFT its first guesses, and found no other low minimum by pushing the atoms around this vacancy. From the undistorted crystal, DFT reached the same energy. Also relaxed: Nb2, 0.09 eV higher (its largest move is Ge's 0.20 Å)."]}, "run_times": {"this_property": ["The learned potential PET-OMat, relaxations of a supercell with a vacancy (59 atoms, 2 defect positions): 39 s on 16 vCPUs (AMD EPYC).", "r²SCAN relaxation in a fixed cell, 4 runs (18 k-points): from 43 s (59 atoms, 7 steps) to 65 s (60 atoms, 7 steps) on 16 vCPUs (AMD EPYC), summing to 3.5 min.", "r²SCAN single point, 11 runs: from 14 s (20 atoms, 540 k-points) to 84 s (59 atoms, 180 k-points) on 16 vCPUs (AMD EPYC), summing to 10 min.", "r²SCAN single point (20 atoms, 54 k-points): 9 s on 4 vCPUs (AMD EPYC).", "Together these used 3.8 vCPU-hours.", "Its runs, timed or not, include those on the perfect crystal, but not any shared ones behind its element's energy."]}}